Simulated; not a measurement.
{"formula": "AgCoPO4", "space_group": "I-4", "property": "relaxed structure and formation energy", "method": {"name": "r²SCAN+U (U = 2.3 eV on Co)", "program": "dft", "known_error": "On oxides and halides with a U in our tests, it missed measured formation enthalpies by 0.03 eV per atom and volumes by 1% on average. Its competing phases and elements may have used any of our builds. Put on one zero, their energies agreed within 0.13 meV per atom in nine of ten, but about one magnetic run in fifty ended in another state."}, "notes": ["A learned potential took the relaxation's first steps, and DFT finished it. No distortion of lower symmetry was looked for, except any that an order of spins or orbitals brings, so the crystal may be unstable against one.", "The hull is built from a list of measured and predicted phases of these elements, in the same method. Most of those were relaxed by a learned potential and then loosely by DFT, which in a few left the potential's cell as it was.", "The energies of the metals with a U, and of O₂, F₂ and Cl₂, each have a shift that is fitted to measured formation enthalpies.", "The formation energy is relative to fcc Ag, Co's fitted energy, black P (measured enthalpies usually start from red P or else from white P, which lies higher) and O₂'s fitted energy.", "Its gap is called direct or indirect in the zone of the magnetic cell, which is twice as large as the crystal's primitive cell and folds its bands.", "In our tests on oxides, the gap in r²SCAN with a U missed measured ones by 0.5 eV on average, and was about as often too wide as too narrow.", "r²SCAN+U can choose the wrong magnetic order, or give one to a crystal that really has none."], "caution": "Some of these results are doubtful; see the notes after them.", "values": {"formation_energy_eV_per_atom": -1.746, "energy_above_hull_meV_per_atom": 23, "band_gap_eV": 2.32, "gap_is_direct": false, "least_direct_gap_eV": 2.53, "density_g_per_cm3": 4.33, "volume_Å3_per_atom": 14.33, "magnetic_order": "antiferromagnetic", "kind_of_order_is_decided_in_this_method": true, "net_moment_μB_per_formula_unit": 0.0, "dimensions_of_bonding": 3, "is_polar": false, "nearest_neighbours_Å": {"P–O": 1.54, "Co–O": 1.97, "Ag–O": 2.38}, "neighbours": {"Ag": "4 O at 2.38 Å [AgO₄, with angles of 100 and 130°]", "Co": "4 O at 1.97 Å [CoO₄ tetrahedron, angles 105 to 119°]", "P": "4 O at 1.54 Å", "O": "1 P at 1.54 Å, 1 Co at 1.97 Å (P–O–Co 131°) and 1 Ag at 2.38 Å"}, "shortest_distances_of_other_pairs_Å": {"Ag–Co": 3.67}, "lowest_mixture_of_other_formulas": [{"formula": "Co3(PO4)2", "space_group": "P2_1/c", "share_of_atoms": 0.619, "formation_energy_eV_per_atom": -2.041, "structure_is_from": "the Materials Project"}, {"formula": "Ag3PO4", "space_group": "C2/c", "share_of_atoms": 0.381, "formation_energy_eV_per_atom": -1.308, "structure_is_by_analogy": true}], "energy_above_that_mixture_meV_per_atom": 16}, "measured": ["Measured on CoAgPO4 (P-1): volume 11.54 Å³/atom (diffraction)."], "structure": {"cell": {"a": 5.193, "c": 7.44}, "sites": [["Ag", "2a", 0, 0, 0], ["Co", "2b", 0, 0, 0.5], ["P", "2c", 0, 0.5, 0.25], ["O", "8g", 0.1382, 0.2962, 0.3661]], "relaxed_in": "r²SCAN+U (U = 2.3 eV on Co)", "before_relaxation": {"source": "a calculated one from the Alexandria database", "space_group": "I-4", "cell": {"a": 5.277, "c": 7.424}, "sites": [["Ag", "2a", 0, 0, 0], ["Co", "2b", 0, 0, 0.5], ["P", "2c", 0, 0.5, 0.25], ["O", "8g", 0.1355, 0.2961, 0.3673]]}}, "notes_on_the_results": {"notes": ["The lowest orders that were compared lie within 1 meV per magnetic atom of each other, so in this method the crystal would order only below about 10 K, if at all, unless other pairs of spins couple more strongly.", "Through its 4 O, Ag shares corners with 4 Co and 4 P. Through its 4 O, Co shares corners with 4 Ag and 4 P. Through its 4 O, P shares corners with 4 Ag and 4 Co.", "The crystal lies 23 meV per atom above another structure of this formula, a measured one (COD 1007137) in space group P-1. That structure has a formation energy of −1.768 eV per atom and 11.7 Å³ per atom, and is listed with 28 atoms in its primitive cell. On its own mesh of k-points, that structure's gap is 2.3 eV in r²SCAN+U (a full calculation may find another magnetic order, and a gap that differs by about 1 eV).", "The Ag₃PO₄ in the mixture lies 12 meV per atom below a measured form, which is in space group P-43n (COD 1007043).", "Occupations of the d shells' natural orbitals, out of 1 for each spin, with U = 2.3 eV on Co: Co, majority 1.00 × 4, 0.99 and minority 1.00, 0.99, 0.10, 0.08 × 2.", "The electrons with a U may settle in several states, and this is the lowest that a search found in this cell."]}, "run_times": {"relaxation_and_ground_state": ["The learned potential PET-OMat, first guess at the structure, which DFT may not use (7 atoms): 12 s on 4 vCPUs (Intel Xeon).", "r²SCAN+U single point, 14 runs (spin-polarised): from 9 s (7 atoms, 5×5×5 k-mesh) to 30 s (28 atoms, 32 k-points, light settings) on 4 vCPUs (AMD EPYC), summing to 3.4 min.", "r²SCAN+U single point, 2 runs (14 atoms, spin-polarised): 7 s (200 k-points) and 13 s (64 k-points, light settings) on 16 vCPUs (AMD EPYC).", "r²SCAN+U search for the lowest filling of the orbitals, 2 runs (spin-polarised, light settings): 10 s (14 atoms, 18 k-points) and 15 s (7 atoms, 3×3×3 k-mesh) on 4 vCPUs (AMD EPYC).", "r²SCAN+U relaxation (7 atoms, 5×5×5 k-mesh, spin-polarised, 6 steps): 19 s on 4 vCPUs (AMD EPYC).", "r²SCAN+U single point (7 atoms, 108 k-points, light settings): 8 s on 4 vCPUs (AMD EPYC).", "r²SCAN+U single point with band energies, 2 runs (14 atoms, 200 k-points, spin-polarised): 11 s (bands at 6 k-points) and 18 s (bands at 47 k-points) on 16 vCPUs (AMD EPYC).", "Together these used 31 vCPU-minutes."]}}